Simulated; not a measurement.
{"formula": "Co3Ir", "space_group": "P-6m2", "property": "electric field gradients and quadrupole couplings", "method": {"name": "r²SCAN", "program": "dft", "known_error": "These runs use the DFT code's usual PAW data, as the ground state did."}, "notes": ["The gradients are for atoms at rest. Vzz is the tensor's principal value of largest size. A coupling is the size of eQVzz/h, for the isotope's tabulated quadrupole moment Q (Stone, IAEA, INDC(NDS)-0833, 2021). A site's number counts its element's sites in the structure's order.", "Spin–orbit coupling is left out, which can move the gradients at and beside Ir. In our tests it moved some heavy elements' by next to nothing, and Bi's in Bi₂Se₃ by over half.", "The gradients are those of the magnetic state, whose order, uneven filling of the orbitals or slight distortion can give a site a gradient or an asymmetry that the structure's symmetry forbids. Where it makes a site's atoms differ, the largest is given. An NQR line leaves out the hyperfine field of that order, which would split it.", "The remaining notes are on the crystal's structure and ground state.", "r²SCAN puts the magnetic metals Cr, Fe and Co too low in energy beside many of their compounds, so one that has been made can seem unstable, most of all where that element is among its competing phases.", "r²SCAN can give a metal moments that are too large, or that the real one lacks, and can choose the wrong order."], "caution": "Some of these results are doubtful; see the notes after them.", "structure": {"cell": {"a": 2.603, "c": 8.131}, "sites": [["Co", "1a", 0, 0, 0], ["Co", "2h", "1/3", "2/3", 0.2384], ["Ir", "1b", 0, 0, 0.5]], "relaxed_in": "r²SCAN", "starting_structure": "a calculated one from the Materials Project"}, "values": {"sites": {"Co1": {"Vzz_1e21_V_per_m2": -2.87, "asymmetry": 0.0, "isotope": "59Co", "quadrupole_coupling_size_MHz": 29.2, "highest_NQR_line_MHz": 6.25}, "Co2": {"Vzz_1e21_V_per_m2": -1.39, "asymmetry": 0.0, "isotope": "59Co", "quadrupole_coupling_size_MHz": 14.1, "highest_NQR_line_MHz": 3.02}, "Ir": {"Vzz_1e21_V_per_m2": 2.48, "asymmetry": 0.0, "Vzz_axis": "along c", "isotope": "191Ir", "quadrupole_coupling_size_MHz": 48.9, "highest_NQR_line_MHz": 24.5}}}, "ground_state": {"method": "r²SCAN", "program": "dft", "energy_above_hull_meV_per_atom": 63, "magnetic_order": "ferromagnetic"}, "notes_on_the_results": {"notes": ["At Ir, a coarser mesh of k-points changes the gradient by 19%.", "By Löwdin's projections in the DFT code, Ir's d orbitals hold 8.00 electrons, and dxy + dx²−y² − (dxz + dyz)/2 − dz² is −0.25, with z along the axis of Vzz. These counts move charge from anions to cations, so they compare only between sites with like neighbours, and to about 0.03 electron. A positive imbalance makes Vzz more positive, but uneven p orbitals, which aren't counted, often outweigh it.", "The gradient at Ir is less sure than the known error says.", "At Co1 and Co2, a coarser mesh of k-points may change the gradient by up to a quarter, or by 0.04 × 10²¹ V/m² where it is small.", "The remaining notes are on the crystal's structure and ground state.", "Another structure of this formula, one built by analogy with a form of Mn₃Ir, in space group P6_3/mmc, lies 47 meV per atom below the crystal."]}, "run_times": {"this_property": ["r²SCAN single point with electric field gradients (4 atoms, 25,886 k-points, spin-polarised): 61 s on 16 vCPUs (Intel Xeon).", "r²SCAN single point with electric field gradients on a coarser k-mesh as a check (4 atoms, 9,610 k-points, spin-polarised): 3.6 min on 4 vCPUs (Intel Xeon).", "r²SCAN single point (4 atoms, 5,000 k-points, spin-polarised): 1.9 min on 4 vCPUs (Intel Xeon).", "Together these used 38 vCPU-minutes."]}}